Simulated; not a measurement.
{"formula": "Ca3Ag3Sn", "space_group": "C2/m", "property": "Mössbauer parameters", "of": {"nucleus": "119Sn"}, "method": {"name": "r²SCAN", "program": "dft", "known_error": "In our tests its isomer shifts missed 27 measured ones by 0.12 mm/s on average, and its splittings were typically a quarter off, and too large for tin(II)."}, "notes": ["The parameters are for atoms at rest. Velocities are for the γ ray of 23.87 keV. The splitting has the sign of eQVzz, for the excited level's tabulated quadrupole moment Q of −132 mb (Stone, IAEA, INDC(NDS)-0833, 2021).", "The isomer shift is against CaSnO₃ or SnO₂, from the density at the nucleus by a straight line that is fitted to the measured shifts of 27 sites. How well it ranks similar crystals hasn't been tested.", "Spin–orbit coupling is left out, which can move the gradients at and beside Sn. In our tests it moved some heavy elements' by next to nothing, and Bi's in Bi₂Se₃ by over half."], "values": {"sites": {"Sn": {"isomer_shift_mm_per_s": 1.94, "quadrupole_splitting_mm_per_s": -0.66, "Vzz_1e21_V_per_m2": 7.77, "asymmetry": 0.35, "Vzz_axis": "at 70° to its shortest bond (to Ag)"}}}, "structure": {"cell": {"a": 11.272, "b": 4.519, "c": 15.374, "beta": 108.5}, "sites": [["Ca", "4i", 0.0309, 0, 0.3867], ["Ca", "4i", 0.1089, 0, 0.9236], ["Ca", "4i", 0.2447, 0, 0.2274], ["Ag", "4i", 0.3675, 0, 0.4634], ["Ag", "4i", 0.3924, 0, 0.9251], ["Ag", "4i", 0.4739, 0, 0.774], ["Sn", "4i", 0.26, 0, 0.6162]], "relaxed_in": "r²SCAN", "starting_structure": "a calculated one from the Alexandria database"}, "ground_state": {"method": "r²SCAN", "program": "dft", "energy_above_hull_meV_per_atom": 97, "magnetic_order": "none"}, "notes_on_the_results": {"notes": ["By Löwdin's projections, Sn's valence shell holds 1.53 s and 3.51 p electrons, of which the p orbital along the axis of Vzz holds 1.12 electrons, and the two across it 1.19 each on average. These counts move charge from anions to cations, so they compare only between sites with like neighbours, and to about 0.03 electron. In our tests an imbalance of under 0.2 electron followed the gradient poorly. In a few test crystals an s electron was worth about +3.6 mm/s of shift, and a p electron −0.4."]}, "run_times": {"this_property": ["r²SCAN single point with electric field gradients, 2 runs (14 atoms): 20 s (288 k-points) and 49 s (540 k-points) on 16 vCPUs (Intel Xeon).", "r²SCAN single point (14 atoms, 288 k-points): 43 s on 16 vCPUs (Intel Xeon).", "Together these used 30 vCPU-minutes."]}}